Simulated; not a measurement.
{"formula": "Ba3H2As4O14", "space_group": "C2/c", "property": "spin–orbit splittings at the band edges", "method": {"name": "r²SCAN with spin–orbit coupling", "program": "dft", "known_error": "In our tests on 11 semiconductors with no atom heavier than tellurium, r²SCAN's split-off energies were typically 5% under the measured ones (in Carrier and Wei, arXiv:cond-mat/0403409), while its gaps are usually too narrow, and its spin splittings have had only one test against measurement (Sakano et al., arXiv:1205.3005)."}, "notes": ["The bands, and so the gap, were made self-consistent with spin–orbit coupling, with no atom moved.", "The crystal has an inversion, which with time reversal keeps every level twofold, so no band's spins are split.", "Coordinates of k are in the reciprocal axes of the conventional cell.", "The remaining notes are on the crystal's structure and ground state.", "The gap in r²SCAN is typically 20 to 30% too narrow, by our tests."], "structure": {"cell": {"a": 12.058, "b": 8.358, "c": 14.387, "beta": 106.61}, "sites": [["Ba", "4e", 0, 0.1131, 0.25], ["Ba", "8f", 0.2292, 0.4926, 0.4499], ["H", "8f", 0.2449, 0.2388, 0.774], ["As", "8f", 0.013, 0.2238, 0.5372], ["As", "8f", 0.1639, 0.4594, 0.6919], ["O", "8f", 0.034, 0.4107, 0.6078], ["O", "8f", 0.0637, 0.0757, 0.6155], ["O", "8f", 0.0936, 0.2396, 0.4605], ["O", "8f", 0.1288, 0.2429, 0.0099], ["O", "8f", 0.1472, 0.371, 0.2465], ["O", "8f", 0.1859, 0.3165, 0.7832], ["O", "8f", 0.2276, 0.051, 0.3565]], "relaxed_in": "r²SCAN", "starting_structure": "a calculated one from the Materials Project"}, "values": {"r²SCAN_gap_without_the_coupling_eV": 4.45, "r²SCAN_gap_with_the_coupling_eV": 4.45, "valence_top_at": "near k = (0.29, 0.04, −0.17)", "conduction_bottom_at": "Γ", "valence_spin_splitting_meV": 0, "valence_spin_splitting_coefficient_α_eV_Å": 0, "conduction_spin_splitting_meV": 0, "conduction_spin_splitting_coefficient_α_eV_Å": 0}, "ground_state": {"method": "r²SCAN", "program": "dft", "energy_above_hull_meV_per_atom": 9, "magnetic_order": "none"}, "notes_on_the_results": {"notes": ["Without the coupling, neither edge is a threefold level that lies clear of the other bands, so no split-off energy is given."]}, "run_times": {"this_property": ["r²SCAN+SOC single point with band energies (46 atoms, 16 k-points, with a search for the band edges over many further k-points): 41 s on 16 vCPUs (AMD EPYC)."]}}